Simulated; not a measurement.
{"formula": "Mo2NiPd6", "space_group": "Fmmm", "property": "orbital make-up of the electronic states", "method": {"name": "r²SCAN, with Löwdin's projections of the states", "program": "our DFT code", "known_error": "In our tests on 61 crystals, our DFT code and VASP agreed within 0.05 eV on a centre and 1 point on a share nine times in ten, but another choice of orbitals often changes a share by 10 to 60% of itself, and typically moves a centre by 0.1 eV, or by 0.3 for an early metal's d and 0.7 for a metal's p."}, "notes": ["Our DFT code projects the states on free atoms' orbitals, made orthogonal by Löwdin's method, and our own script averages over energy, so counts and shares are approximate.", "A shell's centre is the mean energy of the middle 80% of its filled states, over all its element's atoms, and its marks are the means around their 10% and 90% points. Its count includes its share of the bonds, so a formally empty shell has one too.", "Energies are from the Fermi level, and states are counted down to −12 eV, or −17 for Mo 4d. A shell may have gaps between its marks, so its centre is a mean and needn't be a level. Weight in a distant band can pull a mark far out, and the centre too.", "Densities of states are of both spins, and are converged to about 5%, except beside narrow peaks and in dips. Those at the Fermi level are averaged over about 0.1 eV, so beside a steep edge they take in its tail.", "The rest of the states lies in shells that aren't named, such as most elements' outer s, or in no orbital, as between the atoms. Most metals' empty p shells aren't projected on, so their neighbours' counts and shares take in part of that weight.", "The remaining notes are on the crystal's structure and ground state.", "r²SCAN can give a metal moments that are too large, or that the real one lacks, and can choose the wrong order."], "structure": {"cell": {"a": 3.85, "b": 11.579, "c": 11.726}, "sites": [["Mo", "8h", 0, 0.3308, 0], ["Ni", "4a", 0, 0, 0], ["Pd", "8i", 0, 0, 0.3399], ["Pd", "16m", 0, 0.1648, 0.1609]], "relaxed_in": "r²SCAN", "starting_structure": "a calculated one from the Alexandria database"}, "values": {"filled_shells": {"Mo 4d": {"electrons_per_atom": 5.1, "centre_eV": -2.79, "lower_mark_eV": -5.3, "upper_mark_eV": -0.4}, "Ni 3d": {"electrons_per_atom": 8.8, "centre_eV": -1.76, "lower_mark_eV": -3.7, "upper_mark_eV": -0.5}, "Pd 4d": {"electrons_per_atom": 9.2, "centre_eV": -3.26, "lower_mark_eV": -5.2, "upper_mark_eV": -1.2}}, "states_at_the_fermi_level_per_eV_per_atom": 0.83, "mean_states_per_eV_per_atom_in_ranges_from_the_fermi_level": {"−1.5 to 0 eV": 1.17, "−0.3 to 0 eV": 1.04, "0 to 0.3 eV": 0.74, "0 to 1.5 eV": 0.7}, "shares_at_the_fermi_level_percent": {"Pd 4d": 38, "Mo 4d": 36, "Ni 3d": 16, "the rest": 11}, "states_at_the_fermi_level_per_eV_per_atom_of_its_element": {"Mo 4d": 1.33, "Ni 3d": 1.19, "Pd 4d": 0.47}}, "ground_state": {"method": "r²SCAN", "program": "our DFT code", "energy_above_hull_meV_per_atom": 37, "magnetic_order": "ferromagnetic"}, "notes_on_the_results": {"notes": ["Within 1.5 eV of the Fermi level the density of states, per eV and atom and averaged over about 0.1 eV, is highest (1.78) at −1.45 eV. Within 1.5 eV of the Fermi level it is lowest (0.58) at +0.95 eV."]}, "run_times": {"this_property": ["Our DFT code, r²SCAN single point with density of states (9 atoms, 10×10×10 k-mesh, 19×19×19 k-mesh for the density of states, spin-polarised): 2.5 min on 16 vCPUs (AMD EPYC)."]}}